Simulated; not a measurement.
{"step": "SiI2OH* → SiIOH* + I*", "face": "tetragonal MoSi₂(110)", "about": "Part of a network of reactions for the thermal atomic layer deposition of MoSi2 on itself. The slab was cut from the crystal at rev-vdW-DF2's lattice (a = 3.215, c = 7.867 Å), and is 6.8 Å thick, with its lowest 50% of atoms held and Mo and Si outermost. In rev-vdW-DF2 its surface energy is 8% above that of the lowest face that was tried, (112), at chemical potentials midway between those of the film's equilibria with its two neighbouring solids. In rev-vdW-DF2's tests of this slab with Cl, CO and an adatom, a finer k-mesh than the energies' moved an energy of adsorption by up to 0.005 eV (0.2%), a wider cell (where the site was the same) by 0.007 eV (0.3%), and more held layers by 0.04 eV (2.1%), where the percentages are of those energies' mean size. The film is taken to be this form of the crystal, though it may grow in another, or be amorphous.", "method": "Plane-wave PAW DFT in our DFT code. rev-vdW-DF2 made the structures and vibrations, from starts that learned potentials proposed, and r²SCAN+rVV10, optB88-vdW and RPBE are single points on those structures. optB88-vdW is close kin to rev-vdW-DF2, so their agreement shows little, and RPBE has no dispersion, so it binds large fragments too weakly. A star marks what is adsorbed. Each fragment is alone in its cell on a clean face, where a film that grows is crowded and rough. Energies are electronic, with no zero-point energy unless they say so. The slab is Mo28Si56, with its lowest 42 atoms held, in a cell of 1.25 nm² by 25 Å, with a dipole correction. Its k-mesh is 2×2 shifted for structures and 3×3 for energies, which are extrapolated from a Gaussian smearing of 0.2 eV. Each energy had a search for lower electronic states. rev-vdW-DF2's also tested for a magnet, and the other methods have spin only where it found one. Wavenumbers are with the slab held still, so by the reduced mass the stretch of a bond to one of its atoms is too low, by up to about half where that atom is much the lighter. Reactants and products are each at their lowest found, and apart, from runs that aren't among those timed here. Atoms count as bonded within 1.22 times the sum of their covalent radii plus 0.1 Å, and hollows of different stacking aren't told apart.", "search": "The learned potential PET-MAD began 18 scans and 40 guesses with the bonds half made, and refined the lowest, which it also tried at 24 other places. Another learned potential climbed from 32 copies of the lowest tops. DFT tried 3 of the lowest paths, and a lower one may exist. Moves between sites and conformers are taken to be faster than the step. One calculator jumped between all these structures, which is the likely cause of any warning on its trajectory's energy.", "known_errors": ["Against 15 barriers of small molecules on Ru, Rh, Ir and NiAl, derived from measurements (three are those of functionals that match molecular beams, one of them RPBE), the mean absolute error was 0.41 eV (46% of the mean size) in rev-vdW-DF2, 0.50 (55%) in r²SCAN+rVV10, 0.35 (39%) in optB88-vdW and 0.16 (18%) in RPBE. On average rev-vdW-DF2 put the 7 from the gas 0.56 eV (77%) too low, the 5 splittings on the surface 0.29 eV (31%) too low and the 3 recombinations 0.28 eV (22%) too high. In rev-vdW-DF2, 29 differences between them of over 0.2 eV (0.87 on average) were 58% off, and 86% had the right sign. So rev-vdW-DF2 missed our pass mark (0.2 eV and 25%, with differences under 50% off and 85% right in sign). RPBE met it. Trends between faces are barely tested. No measured case had a halogen, a precursor or a large ligand, or was on Mo or a silicide.", "A random 162 steps were searched again on PET-MAD alone, about three times as hard and from another seed. In rev-vdW-DF2 its top was over 0.1 eV lower (about 14% of a typical barrier) in 24, and that much higher in 11. Only 10 of the lower ones were converged saddles that lead to the products, and those were at most 0.5 eV lower.", "As a test of the program alone, VASP made r²SCAN+rVV10 single points on the same structures for 1099 steps of smaller fragments without spin. Its barriers differed from our DFT code's by a mean 0.004 eV (0.6% of their mean size), and by at most 0.03."], "outcome": "The top is a saddle that was converged on DFT's forces, with a negative curvature along its mode. DFT relaxations from its two sides gave the structures before and after it. Those could stop at 0.05 eV/Å, so either may be a shelf and no true minimum.", "top_above_the_reactants_eV": {"rev-vdW-DF2": 0.09, "r²SCAN+rVV10": 0.09, "optB88-vdW": 0.07, "RPBE": 0.11, "range": "0.04 eV, of values near zero (0.02 eV without RPBE)"}, "reaction_energy_eV": {"rev-vdW-DF2": 0.12, "r²SCAN+rVV10": 0.08, "optB88-vdW": 0.12, "RPBE": 0.02, "range": "0.10 eV, of values near zero (0.04 eV without RPBE)", "signs": "too near zero to tell"}, "rates": {"about": "By transition-state theory, at kT/h over the highest in free energy of the top and the two sides, with no tunnelling, diffusion or count of equivalent paths. Where two fragments meet, a constant is per site, and is to be multiplied by both coverages. The adsorbate's atoms vibrate harmonically on a rigid slab, with imaginary modes and those under 50 cm⁻¹ raised to that, which understates the entropy of what is loosely bound.", "°C": [200, 300, 400], "forward": {"rev-vdW-DF2_zero_point_change_to_the_top_eV": -0.01, "rev-vdW-DF2_prefactor_over_the_top_at_300_°C_per_s": "2.3e+12", "log10_rate_constant_per_s": {"rev-vdW-DF2": [11.4, 11.6, 11.7], "r²SCAN+rVV10": [11.5, 11.7, 11.8], "optB88-vdW": [11.7, 11.8, 11.9], "RPBE": [11.3, 11.5, 11.6], "range": [0.4, 0.3, 0.3], "range_without_RPBE": [0.3, 0.2, 0.2]}}, "backward": {"rev-vdW-DF2_zero_point_change_to_the_top_eV": -0.01, "rev-vdW-DF2_prefactor_over_the_top_at_300_°C_per_s": "1.5e+12", "log10_rate_constant_per_s": {"rev-vdW-DF2": [12.5, 12.4, 12.4], "r²SCAN+rVV10": [12.1, 12.1, 12.1], "optB88-vdW": [12.7, 12.6, 12.6], "RPBE": [11.3, 11.5, 11.6], "range": [1.4, 1.1, 1.0], "range_without_RPBE": [0.6, 0.5, 0.5]}}}, "in_rev-vdW-DF2": {"apart": {"SiI2OH*": "Si to 1 Mo and 1 Si; I to 1 Mo (×2)", "I*": "I to 1 Mo", "SiIOH*": "Si to 1 Mo and 2 Si; I to 1 Mo"}, "along_the_path": {"before": {"eV_against_the_top_on_the_structures_mesh": -0.09, "parting_Si3–I5_Å": 2.9, "bonded": "Si to 1 Mo and 1 Si; I to 1 Mo (×2)"}, "top": {"eV_against_the_top_on_the_structures_mesh": 0.0, "parting_Si3–I5_Å": 3.87, "bonded": "Si to 1 Mo and 1 Si; I to 1 Mo (×2)"}, "after": {"eV_against_the_top_on_the_structures_mesh": -0.02, "parting_Si3–I5_Å": 4.07, "bonded": "Si to 1 Mo and 1 Si; I to 1 Mo (×2)"}}, "at_the_top": {"bonds_to_the_slab_Å": {"Si3–Mo(s)": [2.38], "Si3–Si(s)": [2.88], "I4–Mo(s)": [2.89], "I5–Mo(s)": [2.81]}, "own_bonds_Å": {"O1–H2": 0.97, "O1–Si3": 1.64, "Si3–I4": 2.75}, "bader_charge_e": -0.54, "bader_charges_e": {"O1": -1.39, "H2": 0.59, "Si3": 1.09, "I4": -0.36, "I5": -0.46}, "work_function_eV": {"clean": 4.45, "with_it": 4.68}, "d_band_centre_of_the_bonded_atoms_when_clean_eV": -0.11, "largest_move_of_a_slab_atom_Å": 0.14, "wavenumbers_cm-1": "39i 34 48 53 66 101 111 148 167 177 242 278 739 885 3641", "structure_Å": "O1 0.00 0.00 3.66; H2 -0.73 -0.40 4.17; Si3 0.36 -0.60 2.18; I4 0.15 -3.29 2.70; I5 -3.42 -1.17 2.76; Si(s) -0.99 -1.71 -0.11; Mo(s) 0.74 0.19 -0.04; Mo(s) -0.09 -4.14 -0.05; Mo(s) -3.52 -1.20 -0.04"}}, "notes": ["In optB88-vdW the top lies below the reactants or the products, so the barrier is only the rise to the higher of those."], "run_times": ["a search for a fragment's poses with the learned potential PET-MAD (89 atoms): 708 s on 16 vCPUs (Intel Xeon).", "a search for a step's saddles with the learned potential PET-MAD (89 atoms): 550 s on 16 vCPUs (Intel Xeon).", "rev-vdW-DF2 search for a saddle and its ends in our DFT code, with the learned potential PET-MAD choosing the steps, 2 runs (89 atoms): 463 to 1,114 s each on 16 vCPUs (AMD EPYC, Intel Xeon).", "rev-vdW-DF2 relaxation of a slab in our DFT code (84 atoms): 23 s on 16 vCPUs (AMD EPYC).", "rev-vdW-DF2 single point on a slab in our DFT code, with a search for lower electronic states, 3 runs (84 to 89 atoms): 23 to 380 s each on 16 vCPUs (AMD EPYC, Intel Xeon).", "r²SCAN+rVV10 single point on a slab in our DFT code, with a search for lower electronic states, 2 runs (84 to 89 atoms): 89 to 348 s each on 16 vCPUs (AMD EPYC, Intel Xeon).", "optB88-vdW single point on a slab in our DFT code, with a search for lower electronic states, 2 runs (84 to 89 atoms): 34 to 66 s each on 16 vCPUs (AMD EPYC).", "RPBE single point on a slab in our DFT code, with a search for lower electronic states, 2 runs (84 to 89 atoms): 37 to 53 s each on 16 vCPUs (AMD EPYC).", "searches for saddles and their ends with a learned potential, and not DFT (89 atoms): 27 s on one shared H100.", "rev-vdW-DF2 force constants of an adsorbate by finite differences in our DFT code (89 atoms): 530 s on 16 vCPUs (Intel Xeon)."]}